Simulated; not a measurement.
{"formula": "K3CaCd2F9", "space_group": "P-3m1", "property": "band gap", "method": {"name": "HSE06, without phonons or spin–orbit coupling, but for the values that name the coupling", "program": "dft"}, "structure": {"cell": {"a": 6.211, "c": 7.634}, "sites": [["K", "1a", 0, 0, 0], ["K", "2d", "1/3", "2/3", 0.3127], ["Ca", "1b", 0, 0, 0.5], ["Cd", "2d", "1/3", "2/3", 0.8312], ["F", "3e", 0.5, 0, 0], ["F", "6i", 0.1648, 0.8352, 0.671]], "relaxed_in": "r²SCAN", "starting_structure": "a calculated one from the Alexandria database"}, "values": {"band_gap_eV": 6.2, "gap_type": "direct", "valence_top_at": "Γ", "conduction_bottom_at": "Γ", "least_direct_gap_eV": 6.2, "band_gap_with_spin_orbit_eV": 6.19}, "ground_state": {"method": "r²SCAN", "program": "dft", "energy_above_hull_meV_per_atom": 27, "band_gap_eV": 4.9, "magnetic_order": "none"}, "notes_on_the_results": {"notes": ["The valence bands are as high at L, to within 0.01 eV.", "The gap with spin–orbit coupling is HSE06's, less the 0.01 eV that the coupling takes from the gap in r²SCAN on this structure."], "on_the_method": {"known_error": "In our tests on 19 halides to which it gave over 6 eV, HSE06 was 2 eV narrower than the measured gap on average."}}, "run_times": {"this_property": ["HSE06 single point with band energies (15 atoms, 18 k-points, bands at 2 k-points): 17 s on 16 vCPUs (Intel Xeon).", "r²SCAN+SOC single point with band energies (15 atoms, 36 k-points, with a search for the band edges over many further k-points): 17 s on 16 vCPUs (Intel Xeon).", "Together these used 9.1 vCPU-minutes.", "Of these, the runs added for a study of the band edges with spin–orbit coupling (methods run: r²SCAN+SOC) used 4.5 vCPU-minutes.", "A calculation may also rest on runs that weren't added for it."]}}